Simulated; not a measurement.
{"formula": "Cu2MgSiSe3S", "space_group": "Cm", "property": "dielectric response", "method": {"name": "r²SCAN perturbation theory, at 0 K", "program": "dft"}, "notes": ["In our tests on crystals that have gaps under 1.5 eV and no Pb or Bi, the electronic permittivity was up to 40% off.", "Our six compounds of Cu had electronic permittivities 15 to 38% too high.", "The indices and the reflectance, at normal incidence, hold well below the gap and above the vibrations, and the polarisability is by Clausius and Mossotti's relation. A single permittivity is a mean over directions, and the single index and the reflectance follow from the mean electronic permittivity. The principal indices are listed lowest first, and the birefringence is their spread.", "Tensors have x along a and y in the plane of a and b, and a Born tensor is that of the atom at its site's listed position, with a row for each direction of the field. An element's sites are numbered in the structure's order.", "The listed frequencies are harmonic, at Γ and transverse, with each degenerate set given once. Stability away from Γ wasn't calculated.", "The static permittivity is for a cell that keeps its shape, so it leaves out any part from a piezoelectric strain.", "The remaining notes are on the crystal's structure and ground state.", "r²SCAN puts Cu's and Ag's filled d levels too high, so such a compound's gap is typically 0.6 to 1.1 eV too narrow, and can close."], "caution": "Some of these results are doubtful; see the notes after them.", "structure": {"cell": {"a": 7.922, "b": 7.937, "c": 6.629, "beta": 126.18}, "sites": [["Cu", "4b", 0, 0.2359, 0], ["Mg", "2a", 0.4812, 0, 0.4739], ["Si", "2a", 0.9988, 0, 0.4828], ["Se", "2a", 0.6395, 0, 0.2252], ["Se", "4b", 0.1235, 0.2298, 0.7423], ["S", "2a", 0.0955, 0, 0.2384]], "relaxed_in": "r²SCAN", "starting_structure": "a calculated one from the Open Quantum Materials Database"}, "values": {"static_permittivity": 9.02, "electronic_permittivity": 6.88, "ionic_permittivity": 2.14, "refractive_index": 2.62, "principal_refractive_indices": [2.565, 2.602, 2.699], "birefringence": 0.134, "reflectance_below_the_gap": 0.201, "electronic_polarisability_Å3_per_formula_unit": 26.6, "static_permittivity_tensor": [[8.85, 0, 0.06], [0, 9.1, 0], [0.06, 0, 9.11]], "electronic_permittivity_tensor": [[6.59, 0, 0.07], [0, 6.77, 0], [0.07, 0, 7.28]], "born_charges_e": [{"site": "Cu", "mean": 0.77, "tensor": [[0.85, -0.13, 0.03], [0.09, 0.76, 0.09], [0.03, 0.15, 0.71]]}, {"site": "Mg", "mean": 2.16, "tensor": [[2.38, 0, -0.02], [0, 2.37, 0], [0.02, 0, 1.74]]}, {"site": "Si", "mean": 2.76, "tensor": [[2.51, 0, 0.02], [0, 2.5, 0], [-0.03, 0, 3.28]]}, {"site": "Se1", "mean": -1.58, "tensor": [[-2.09, 0, -0.17], [0, -1.12, 0], [-0.49, 0, -1.54]]}, {"site": "Se2", "mean": -1.57, "tensor": [[-1.06, -0.04, -0.04], [0, -2.07, -0.16], [-0.05, -0.43, -1.56]]}, {"site": "S", "mean": -1.76, "tensor": [[-2.37, 0, 0.2], [0, -1.13, 0], [0.54, 0, -1.77]]}], "infrared_active_frequencies_cm-1": [65, 71, 73, 103, 105, 126, 146, 170, 179, 182, 190, 197, 217, 264, 271, 271, 288, 324, 394, 404, 462], "permittivity_that_each_adds": [0.04, 0.02, 0.02, 0.0, 0.01, 0.0, 0.19, 0.05, 0.06, 0.0, 0.12, 0.05, 0.02, 0.02, 0.44, 0.24, 0.01, 0.15, 0.17, 0.27, 0.24], "other_optical_frequencies_cm-1": [], "highest_polar_longitudinal_frequency_cm-1": 487}, "ground_state": {"method": "r²SCAN", "program": "dft", "energy_above_hull_meV_per_atom": 20, "magnetic_order": "none"}, "notes_on_the_results": {"notes": ["The k-mesh may be coarse for the vibrations. It wasn't refined further, since a small error in their forces would change the static permittivity by under 4%.", "The least direct gap is only 1.46 eV in r²SCAN, whose gaps are usually too narrow, so the electronic permittivity and the figures that follow from it may be too large. In our tests r²SCAN's ε∞ was 7% above measurement in GaAs, but 29% in Cu₂O, whose band edge has d states.", "Of the 2.14 that the ions add to the mean permittivity, 0.44 comes from the vibration at 271 cm⁻¹ (kinetic energy 78% Mg and 19% Se), 0.27 from that at 404 cm⁻¹ (80% Si and 13% Se) and 0.24 from that at 271 cm⁻¹ (58% Mg and 30% Se). The lowest vibration that adds 0.1 or more is at 146 cm⁻¹ (57% Cu and 36% Se), and adds 0.19. The polar vibrations' mean frequency, weighted by what each adds and taken over inverse squares, is 249 cm⁻¹. That leaves out those under 146 cm⁻¹, which together add only 0.10.", "The lowest optical vibration's kinetic energy is 49% Se, 38% Cu and 11% Mg, and the highest one's 61% Si and 37% S."], "on_the_method": {"known_error": "In our tests against measurements, in r²SCAN, electronic permittivities over 5, in transition metals' compounds, were typically 16% too high (12 crystals), and static ones under 20 in those compounds were 13% off (10, mostly measured at room temperature)."}}, "run_times": {"this_property": ["r²SCAN DFPT Γ-point phonons, permittivity and Born charges with their ground state (8 atoms, 128 k-points, further k-points of its own for the field's response): 67 s on 16 vCPUs (AMD EPYC)."]}}